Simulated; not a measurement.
{"material": "amorphous MgTiO₃ on GaN", "family": "amorphous insulators on GaN and silicon carbide", "design": {"channel": "GaN", "host": "Mg", "guest": "Ti", "share": 0.5, "nitrogen": 0}, "what": "one cell of amorphous MgTiO₃", "formula": "Mg23Ti23O69", "method": "Quenched from the melt with the learned potential PET-MAD, which also gave the vibrations, and relaxed with its cell in r²SCAN (our DFT code). The gap with vibrations is from one snapshot, so its difference from the gap at rest is noisy. A gap is at Γ. It passes over one filled level for every 20 anions, and up to as many empty ones that are spread over fewer than ten atoms. The optical permittivity is from r²SCAN in VASP.", "check_against_measurements": {"summary": "Barriers for holes were compared with 18 photoemission values from three groups, mostly of simple oxides on GaN. A change of insulator within one group's values was 0.63 eV off, against 1.03 eV for predicting no change, but among the metal oxides alone it was hardly better than predicting no change. Barriers for electrons failed the same check (1.6 eV off, no better than no change), and oxynitrides, the interface's own dipole and the other properties are unchecked.", "properties": {"barrier for holes": {"bar": "missed, with an error in a change of 0.63 eV, where 0.5 was allowed and predicting no change gives 1.03", "least_change_taken_as_resolved": "0.65 eV"}}, "failed": {"barrier for electrons": "an error in a change of 1.63 eV, against a bar of 0.50 and 1.60 for predicting no change"}}, "known_limit": "Against 12 measured cases on GaN and SiC, ten of this method's conduction edges were within about 0.8 eV, as often high as low. MgO's was about 3 eV too low, and that of an oxide of Al and Ti 1.5 eV too high. So a change in the barrier for electrons between insulators was no better than predicting none.", "caveats": ["By our own rule, a cell is partly crystallised if its cations' strongest Bragg peak is over half a perfect crystal's. Glassy ones have 0.15 to 0.4 of it, and some lie between.", "The hybrid's gaps of these glasses can miss those of real films by about 2 eV either way. Silica's is 9.9 eV against a measured 8.9 (Afanas'ev and Stesmans, 2000), and MgO's barriers on GaN are 2.3 eV for holes and 0.1 for electrons, against a measured 1.2 and 2.8 (Supardan and colleagues, 2019)."], "quench_ps": 15.0, "partly_crystallised": false, "density_g_cm3": 3.372, "optical_permittivity_zz": 4.011, "gap_ev": {"r2scan": 3.286, "hse06": 4.541, "dielectric_dependent_pbe0": 5.306, "dielectric_dependent_pbe0_with_vibrations": 5.116}, "cations": {"Mg": {"anions_around": 4.87, "median_bond_angstrom": 2.045}, "Ti": {"anions_around": 5.391, "median_bond_angstrom": 1.936}}, "largest_force_left_ev_angstrom": 0.053, "structure_from_learned_potential": {"lattice_angstrom": [[11.089, 0.0, 0.0], [0.0, 11.089, 0.0], [0.0, 0.0, 11.089]], "sites_fractional": [["Mg", 0.8626, 0.4237, 0.5074], ["O", 0.3907, 0.3745, 0.2494], ["O", 0.6882, 0.0795, 0.3967], ["O", 0.4976, 0.5904, 0.7537], ["O", 0.303, 0.0459, 0.472], ["O", 0.298, 0.2105, 0.8108], ["Mg", 0.1778, 0.7297, 0.4688], ["Mg", 0.7899, 0.5052, 0.2273], ["O", 0.8715, 0.021, 0.5957], ["Ti", 0.6796, 0.8057, 0.5765], ["O", 0.2778, 0.448, 0.9518], ["O", 0.9911, 0.8538, 0.116], ["Ti", 0.2207, 0.2802, 0.9284], ["Ti", 0.524, 0.9382, 0.0558], ["Ti", 0.8576, 0.6028, 0.9388], ["O", 0.463, 0.4348, 0.4995], ["O", 0.0751, 0.3646, 0.8779], ["Ti", 0.3258, 0.8016, 0.9549], ["O", 0.7337, 0.8663, 0.4206], ["O", 0.573, 0.2387, 0.0674], ["Mg", 0.2404, 0.086, 0.1014], ["Mg", 0.6437, 0.2437, 0.8915], ["O", 0.1702, 0.87, 0.917], ["O", 0.8251, 0.7181, 0.5808], ["Mg", 0.3994, 0.2958, 0.6798], ["Mg", 0.0073, 0.9324, 0.6758], ["O", 0.3579, 0.1021, 0.2352], ["O", 0.5624, 0.9426, 0.566], ["O", 0.2438, 0.5556, 0.2425], ["O", 0.2721, 0.5746, 0.5084], ["O", 0.4842, 0.1541, 0.6281], ["O", 0.9522, 0.8978, 0.3621], ["O", 0.1538, 0.9988, 0.2306], ["O", 0.5287, 0.2274, 0.3513], ["Ti", 0.5372, 0.0187, 0.7072], ["Ti", 0.4262, 0.5165, 0.8958], ["O", 0.1469, 0.586, 0.7011], ["O", 0.9166, 0.4202, 0.3309], ["O", 0.9929, 0.5519, 0.529], ["Mg", 0.7958, 0.174, 0.6683], ["Mg", 0.1741, 0.7268, 0.2099], ["O", 0.1329, 0.1303, 0.9577], ["Ti", 0.6455, 0.4721, 0.7389], ["O", 0.6522, 0.9972, 0.9839], ["O", 0.3112, 0.6588, 0.8636], ["O", 0.7728, 0.2658, 0.5122], ["Ti", 0.6898, 0.2598, 0.3715], ["Mg", 0.7987, 0.7951, 0.1444], ["O", 0.1485, 0.0343, 0.6954], ["O", 0.9969, 0.3495, 0.6282], ["Mg", 0.6057, 0.7153, 0.8499], ["Mg", 0.3273, 0.6541, 0.6789], ["Ti", 0.0691, 0.4874, 0.3034], ["Ti", 0.5815, 0.5296, 0.4545], ["O", 0.8313, 0.5024, 0.0538], ["Mg", 0.2595, 0.4137, 0.1337], ["O", 0.5008, 0.5619, 0.0231], ["O", 0.9475, 0.1906, 0.7861], ["Ti", 0.4603, 0.2277, 0.192], ["Mg", 0.4747, 0.6729, 0.1629], ["Mg", 0.7582, 0.9407, 0.8545], ["O", 0.7688, 0.243, 0.2242], ["Mg", 0.4933, 0.0863, 0.4638], ["O", 0.0512, 0.7921, 0.5689], ["O", 0.4637, 0.6095, 0.3365], ["O", 0.5727, 0.6956, 0.5235], ["O", 0.7933, 0.6719, 0.2658], ["O", 0.3624, 0.9794, 0.0146], ["O", 0.6958, 0.4953, 0.5842], ["O", 0.2676, 0.8108, 0.339], ["O", 0.315, 0.7913, 0.5765], ["O", 0.7857, 0.9748, 0.1964], ["O", 0.6734, 0.0967, 0.7742], ["O", 0.9607, 0.124, 0.1184], ["O", 0.6706, 0.4369, 0.3479], ["O", 0.7954, 0.1865, 0.9765], ["Ti", 0.9888, 0.9873, 0.2244], ["O", 0.7601, 0.3434, 0.7733], ["Ti", 0.8483, 0.0168, 0.4341], ["Ti", 0.9567, 0.1259, 0.9455], ["Ti", 0.1491, 0.4695, 0.5756], ["O", 0.234, 0.3452, 0.6365], ["O", 0.9256, 0.9755, 0.9028], ["Ti", 0.9756, 0.6737, 0.6517], ["Ti", 0.7254, 0.1205, 0.1147], ["O", 0.7108, 0.5758, 0.8429], ["O", 0.4979, 0.8035, 0.9543], ["O", 0.5897, 0.8206, 0.1719], ["O", 0.8051, 0.76, 0.9701], ["O", 0.17, 0.4073, 0.4083], ["O", 0.0563, 0.6573, 0.3234], ["O", 0.9669, 0.788, 0.7834], ["O", 0.5157, 0.3725, 0.8119], ["Mg", 0.9538, 0.2646, 0.2348], ["Mg", 0.4262, 0.7679, 0.4411], ["O", 0.5728, 0.0554, 0.1859], ["O", 0.9299, 0.537, 0.7889], ["Ti", 0.9375, 0.3688, 0.779], ["O", 0.9446, 0.1205, 0.3504], ["Mg", 0.2483, 0.0315, 0.8487], ["O", 0.474, 0.9253, 0.355], ["Mg", 0.1181, 0.2075, 0.678], ["Mg", 0.1399, 0.5481, 0.8758], ["Ti", 0.298, 0.9768, 0.3307], ["Mg", 0.2869, 0.9529, 0.6212], ["O", 0.6632, 0.843, 0.7432], ["O", 0.3939, 0.9609, 0.7685], ["O", 0.0859, 0.3851, 0.1727], ["O", 0.0325, 0.6536, 0.9748], ["Mg", 0.8976, 0.7277, 0.3946], ["Ti", 0.014, 0.8166, 0.9461], ["O", 0.3066, 0.2502, 0.069], ["Ti", 0.3366, 0.4878, 0.3657], ["Ti", 0.6313, 0.9342, 0.2991], ["O", 0.3138, 0.7434, 0.1012]]}, "structure_after_r2scan": {"lattice_angstrom": [[10.799, 0.148, -0.034], [0.148, 11.087, 0.023], [-0.034, 0.023, 11.37]], "sites_fractional": [["Mg", 0.8633, 0.4196, 0.5076], ["O", 0.3941, 0.3764, 0.2456], ["O", 0.6955, 0.0772, 0.3916], ["O", 0.4888, 0.5883, 0.7475], ["O", 0.3, 0.046, 0.4697], ["O", 0.2979, 0.2083, 0.8148], ["Mg", 0.1744, 0.7329, 0.4668], ["Mg", 0.7889, 0.5042, 0.2274], ["O", 0.8766, 0.0214, 0.5944], ["Ti", 0.6787, 0.8103, 0.5722], ["O", 0.2744, 0.4478, 0.9506], ["O", 0.0013, 0.8413, 0.1203], ["Ti", 0.2207, 0.2781, 0.9319], ["Ti", 0.5288, 0.9379, 0.0551], ["Ti", 0.8517, 0.6056, 0.9364], ["O", 0.463, 0.4358, 0.4882], ["O", 0.0724, 0.3603, 0.8793], ["Ti", 0.3251, 0.7997, 0.963], ["O", 0.7396, 0.8645, 0.4203], ["O", 0.5747, 0.2355, 0.0659], ["Mg", 0.2422, 0.0858, 0.102], ["Mg", 0.6404, 0.2444, 0.8914], ["O", 0.1696, 0.8704, 0.9171], ["O", 0.8244, 0.7171, 0.5821], ["Mg", 0.399, 0.2921, 0.6915], ["Mg", 0.0104, 0.9301, 0.6818], ["O", 0.3548, 0.1057, 0.2375], ["O", 0.565, 0.9495, 0.56], ["O", 0.2405, 0.5574, 0.2409], ["O", 0.2695, 0.5764, 0.506], ["O", 0.4871, 0.1582, 0.6246], ["O", 0.9608, 0.8948, 0.3624], ["O", 0.154, 0.9967, 0.2232], ["O", 0.5289, 0.2261, 0.3511], ["Ti", 0.5435, 0.0208, 0.7032], ["Ti", 0.4217, 0.5184, 0.8991], ["O", 0.1519, 0.5815, 0.7018], ["O", 0.9184, 0.4169, 0.3342], ["O", 0.9921, 0.548, 0.5352], ["Mg", 0.7962, 0.1721, 0.6685], ["Mg", 0.1642, 0.7339, 0.2125], ["O", 0.134, 0.1297, 0.9621], ["Ti", 0.6409, 0.477, 0.7378], ["O", 0.6589, 0.9997, 0.9879], ["O", 0.3116, 0.6622, 0.8672], ["O", 0.7723, 0.262, 0.5128], ["Ti", 0.6909, 0.2589, 0.3725], ["Mg", 0.7999, 0.7892, 0.143], ["O", 0.1513, 0.0329, 0.6986], ["O", 0.9913, 0.3451, 0.6318], ["Mg", 0.5843, 0.7221, 0.8259], ["Mg", 0.3219, 0.6563, 0.6781], ["Ti", 0.0705, 0.4878, 0.3035], ["Ti", 0.5832, 0.5317, 0.453], ["O", 0.822, 0.5131, 0.0539], ["Mg", 0.2596, 0.4186, 0.1311], ["O", 0.4952, 0.5579, 0.0265], ["O", 0.9471, 0.1875, 0.7881], ["Ti", 0.4612, 0.2253, 0.1911], ["Mg", 0.4778, 0.6717, 0.1653], ["Mg", 0.7584, 0.9287, 0.8611], ["O", 0.7672, 0.2448, 0.2249], ["Mg", 0.49, 0.0908, 0.4635], ["O", 0.0531, 0.7901, 0.5771], ["O", 0.4649, 0.6127, 0.3357], ["O", 0.5737, 0.6986, 0.5218], ["O", 0.7909, 0.6704, 0.2656], ["O", 0.3622, 0.98, 0.0126], ["O", 0.6936, 0.4934, 0.587], ["O", 0.2641, 0.8135, 0.3407], ["O", 0.3172, 0.7924, 0.5748], ["O", 0.7913, 0.9681, 0.196], ["O", 0.6756, 0.0966, 0.7776], ["O", 0.95, 0.1204, 0.1182], ["O", 0.6746, 0.4378, 0.3511], ["O", 0.7952, 0.1966, 0.9766], ["Ti", 0.9849, 0.9828, 0.2232], ["O", 0.7559, 0.3448, 0.7741], ["Ti", 0.8567, 0.0156, 0.436], ["Ti", 0.9553, 0.1274, 0.9451], ["Ti", 0.1526, 0.4707, 0.5723], ["O", 0.2347, 0.3402, 0.6338], ["O", 0.9263, 0.9757, 0.9088], ["Ti", 0.9764, 0.6734, 0.6558], ["Ti", 0.7313, 0.1257, 0.113], ["O", 0.7038, 0.5861, 0.8384], ["O", 0.5023, 0.8038, 0.954], ["O", 0.5919, 0.8215, 0.1699], ["O", 0.8116, 0.7676, 0.9705], ["O", 0.1762, 0.4067, 0.4068], ["O", 0.0532, 0.6565, 0.3309], ["O", 0.9649, 0.7867, 0.7857], ["O", 0.5131, 0.3749, 0.8153], ["Mg", 0.9576, 0.2619, 0.2364], ["Mg", 0.4249, 0.7691, 0.4377], ["O", 0.5755, 0.0568, 0.1856], ["O", 0.9314, 0.5359, 0.7924], ["Ti", 0.9331, 0.3667, 0.7778], ["O", 0.9499, 0.1172, 0.3477], ["Mg", 0.2514, 0.0291, 0.8497], ["O", 0.476, 0.9265, 0.3526], ["Mg", 0.1202, 0.2062, 0.6799], ["Mg", 0.1301, 0.5416, 0.8698], ["Ti", 0.2964, 0.9782, 0.3306], ["Mg", 0.2911, 0.9551, 0.6187], ["O", 0.661, 0.8491, 0.7377], ["O", 0.4004, 0.9644, 0.7638], ["O", 0.0855, 0.3847, 0.1749], ["O", 0.0312, 0.6493, 0.9721], ["Mg", 0.8907, 0.7291, 0.3941], ["Ti", 0.012, 0.8131, 0.95], ["O", 0.3097, 0.2508, 0.0699], ["Ti", 0.3386, 0.4862, 0.3626], ["Ti", 0.6365, 0.9357, 0.2966], ["O", 0.3126, 0.7455, 0.1068]]}, "run_times": ["r²SCAN and HSE06 on the channel's crystal in our DFT code (4 atoms): 11 s on 16 vCPUs (Intel Xeon).", "melt, quench and vibrations of the glass with PET-MAD, 6 runs (115 atoms): 2,374 to 3,459 s each on 4 vCPUs (AMD EPYC).", "r²SCAN relaxation of the glass in our DFT code, 6 runs (115 atoms): 113 to 442 s each on 16 vCPUs (AMD EPYC, Intel Xeon).", "levels of the glass in our DFT code, once with HSE06 and twice with dielectric-dependent PBE0, 6 runs (115 atoms): 313 to 863 s each on 16 vCPUs (AMD EPYC, Intel Xeon).", "melt and quench of the insulator on the channel with PET-MAD, 10 runs (297 atoms): 1,488 to 5,029 s each on 16 vCPUs (AMD EPYC, Intel Xeon).", "r²SCAN relaxation of the stack in our DFT code, 10 runs (387 atoms): 340 to 1,315 s each on 16 vCPUs (AMD EPYC, Intel Xeon)."]}